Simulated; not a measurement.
{"formula": "VAg3Au12", "space_group": "P4/mmm", "property": "magnetic ground state among collinear orders", "method": {"name": "r²SCAN", "program": "dft", "known_error": "On metals of V to Ni other than oxides and halides in our tests, it told rightly whether a magnet has a net moment or is an antiferromagnet in 82 of 96, made strong magnets' net moments 14% too large on average, and gave moments to 13 of 22 that have no magnetic order. Its competing phases and elements may have used any of our builds. Put on one zero, their energies agreed within 0.13 meV per atom in nine of ten, but about one magnetic run in fifty ended in another state."}, "notes": ["The moments are spins alone, and a site's is that within a sphere whose radius is about 0.4 of its atom's shortest bond.", "The values with spin–orbit coupling rest on a further run, with no atom moved and the spins started along c. All the others leave it out.", "Plain r²SCAN's moments in the antiferromagnetic metals that we tested were about right where the measured ones are large, but 1 to 2 μB too high where those are about 2 μB or less. Plain r²SCAN also gives moments, small or large, to many metals that have no magnetic order."], "caution": "Some of these results are doubtful; see the notes after them.", "values": {"magnetic_order": "antiferromagnetic", "kind_of_order_is_decided_in_this_method": true, "net_moment_μB_per_formula_unit": 0.0, "site_moments_μB": {"V": [2.61, -2.61]}, "with_spin_orbit": {"sizes_of_spin_moments_μB": {"V": 2.57}}, "without_it_on_the_same_k_points": {"sizes_of_spin_moments_μB": {"V": 2.6}}, "list_of_orders": [{"order": "the ground state's order (spins opposed in all of the V–V pairs at 4.12 Å and all at 16.37 Å)", "energy_meV_per_magnetic_atom": -90}, {"order": "spins opposed in all of the V–V pairs at 4.12 Å and none at 16.37 Å", "energy_meV_per_magnetic_atom": -73}, {"order": "spins opposed in half of the V–V pairs at 4.12 Å and all at 16.37 Å", "energy_meV_per_magnetic_atom": -5.5}, {"order": "parallel spins", "energy_meV_per_magnetic_atom": 0}]}, "structure": {"cell": {"a": 4.116, "c": 16.37}, "sites": [["V", "1a", 0, 0, 0], ["Ag", "1b", 0, 0, 0.5], ["Ag", "2g", 0, 0, 0.2491], ["Au", "1c", 0.5, 0.5, 0], ["Au", "1d", 0.5, 0.5, 0.5], ["Au", "2h", 0.5, 0.5, 0.2487], ["Au", "4i", 0, 0.5, 0.1217], ["Au", "4i", 0, 0.5, 0.3744]], "relaxed_in": "r²SCAN", "starting_structure": "a calculated one from the Alexandria database"}, "ground_state": {"method": "r²SCAN", "program": "dft", "energy_above_hull_meV_per_atom": 24}, "notes_on_the_results": {"notes": ["By their coarse meshes of k-points, the list's energies can be several meV off.", "Spins are opposed in all of the V–V pairs at 4.12 Å and in none at 5.82 Å. The spins form alternating (111) layers, 2.9 Å apart.", "This is the lowest state found from seven collinear starts. The list's distances and energies, per V, are from rougher runs with fewer k-points, on the structure relaxed from parallel spins. With the full k-points, and relaxed only where that promised a gain, this state lies 94 meV per V below parallel spins. Relaxing this order promised next to no gain, so its structure is the one to which the parallel start relaxed. The list leaves out further states, from +7.6 up."]}}